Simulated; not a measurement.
{"material": "Ir(001) on MgTiO₃(0001) (ilmenite structure)", "family": "metal films on oxides and halides", "design": {"metal": "Ir(001)", "substrate": "MgTiO3(0001)"}, "interface": "Ir(001) on MgTiO₃(0001) (ilmenite structure)", "metal_structure": "fcc", "model": "A clean film on a clean face, at 0 K. It is strained to a common cell with at least six of its atoms to a layer, and never to a smaller one or a multiple of that, even where the two lattices match, so it usually meets the face at many different sites. The work of adhesion is the work to part them, or twice the metal's surface energy if that is less. The contact angle follows from it by the Young–Dupré equation.", "method": "r²SCAN+rVV10 with PAW at 450 eV, in the DFT code. The learned potential PET-MAD searched for the face's reconstruction and the film's placing, and DFT relaxed the lowest that it found, with the ceramic's lower half held and the film's outer layers rigid. There is no dipole correction. Each material's crystal and surface energy, and an insulator's band edges, were calculated once beforehand, and aren't among this design's timed runs.", "check_against_measurements": {"summary": "The work of adhesion was compared with published wetting, mostly read at second hand (Harding 1970, Ogino 1973, Li 1992, Gladkikh 2015, and others). Nearly all is of liquid drops, whose works were divided by 0.78, the median ratio of the liquids' measured tensions to the calculated surface energies. On 46 pairs, changes were 0.73 J/m² off, against 0.84 for predicting none, but changes of substrate alone were no better than predicting none, and Fe, Co and Ni on silica came out about 1 J/m² too low. So the least change is supported only for a change of metal. A single contact angle, fitted to all pairs, does better, at 0.60. Pairs that reacted in the laboratory were left out, though some are allowed here, such as Ti on MgO. The angle was not scored, and the height and the barrier are unchecked. Three pairs that were found later, on Y₂O₃ and BaTiO₃, were missed by 0.4 to 0.6 J/m², and leave those figures nearly as they are. Only 16 of the listed crystals were compared, so the rest are unchecked, as are films of Sb, Bi and compounds.", "properties": {"work of adhesion": {"bar": "missed, with an error in a change of 0.73 J/m² where at most 0.45 was allowed, and 73% of signs right where 80% were needed", "least_change_taken_as_resolved": "0.8 J/m²"}}, "failed": {"a work of adhesion's change between two substrates": "an error in a change of 0.68 J/m², against a bar of 0.45 and 0.60 for predicting no change"}}, "known_limit": "The work to part is the strained film's, while the metal's surface energy is the unstrained one. The contact angle, the cap on the work of adhesion and any interface energy therefore mix the two, and may be biased where the strain changes the film's area by over 5%, as it does in this cell. The size of that bias wasn't calculated.", "warnings": ["There is no Hubbard U, and no spin unless the metal is a magnet, so electrons that pass to the oxide's cations are poorly described."], "work_of_adhesion_J_per_m2": 0.97, "work_to_part_J_per_m2": 0.97, "work_to_part_before_sides_relax_J_per_m2": 1.06, "work_to_part_by_PET_MAD_J_per_m2": 0.49, "given_back_as_sides_relax_J_per_m2": {"film": 0.03, "ceramic": 0.07}, "contact_angle_degrees": 137, "metal_surface_energy_J_per_m2": 3.55, "ceramic_surface_energy_mean_of_both_faces_J_per_m2": 1.4, "first_layer_above_highest_ceramic_atom_angstrom": 2.31, "first_layer_to_nearest_ceramic_atom": {"Ir–Mg": {"least_angstrom": 2.7, "mean_angstrom": 2.96, "film_atoms": 10, "film_atoms_near_the_least": 8, "near_means_within_angstrom": 0.35}, "Ir–O": {"least_angstrom": 2.69, "mean_angstrom": 2.95, "film_atoms": 10, "film_atoms_near_the_least": 6, "near_means_within_angstrom": 0.35}, "Ir–Ti": {"least_angstrom": 3.8, "mean_angstrom": 4.06, "film_atoms": 10, "film_atoms_near_the_least": 7, "near_means_within_angstrom": 0.35}}, "in_the_top_angstrom_of_a_cell_of_the_bare_face": "1 Mg and 3 O", "area_angstrom2": 66.1, "film_principal_strains": [-0.0335, -0.0699], "angle_as_laid_between_film_shortest_in_plane_bond_and_face_shortest_repeat_degrees": 0.0, "k_mesh": [5, 2, 1], "electron_barrier_with_HSE06_edges_eV": 2.84, "ceramic_HSE06_gap_on_its_mesh_eV": 5.34, "barrier_range_over_the_middle_atoms_eV": 0.27, "barrier_definition": "The bulk's HSE06 conduction edge, lined up on the electrostatic potential at the slab's middle atoms, less the slab's r²SCAN+rVV10 Fermi level. The range is the span of those atoms' line-ups. That span is between single sites of a thin, relaxed slab, and isn't the mean's error. In 173 test designs the innermost atoms alone moved the mean by at most about 0.25 eV.", "bulk_HSE06_and_r2SCAN_edges_seconds_on_16_CPUs": 20, "crystals": ["MgTiO₃ is indexed in R-3, with a = 5.043 Å, c = 13.833 Å, as DFT relaxed it. It started from the Crystallography Open Database's entry 9003758, which PET-MAD relaxed first."], "structure_relaxed_by_PET_MAD": {"cell_angstrom": [[5.043, 0.0, 0.0], [-2.522, 13.103, 0.0], [0.0, 0.0, 27.171]], "elements": ["Mg", "Mg", "Mg", "O", "O", "O", "O", "O", "O", "O", "O", "O", "Ti", "Ti", "Ti", "Ti", "Ti", "Ti", "O", "O", "O", "O", "O", "O", "O", "O", "O", "Mg", "Mg", "Mg", "Mg", "Mg", "Mg", "O", "O", "O", "O", "O", "O", "O", "O", "O", "Ti", "Ti", "Ti", "Ti", "Ti", "Ti", "O", "O", "O", "O", "O", "O", "O", "O", "O", "Mg", "Mg", "Mg", "Ir", "Ir", "Ir", "Ir", "Ir", "Ir", "Ir", "Ir", "Ir", "Ir", "Ir", "Ir", "Ir", "Ir", "Ir", "Ir", "Ir", "Ir", "Ir", "Ir", "Ir", "Ir", "Ir", "Ir", "Ir", "Ir", "Ir", "Ir", "Ir", "Ir", "Ir", "Ir", "Ir", "Ir", "Ir", "Ir", "Ir", "Ir", "Ir", "Ir"], "positions_angstrom": [[2.519, 10.188, 5.5], [2.519, 1.453, 5.5], [-0.003, 5.821, 5.5], [-1.552, 11.778, 5.79], [3.491, 3.042, 5.79], [0.969, 7.41, 5.79], [0.657, 10.236, 5.789], [0.657, 1.501, 5.789], [3.179, 5.868, 5.789], [0.888, 12.92, 5.789], [0.888, 4.185, 5.789], [-1.633, 8.552, 5.789], [-0.002, 8.733, 6.62], [2.52, 13.101, 6.62], [2.52, 4.366, 6.62], [-0.002, 11.646, 7.114], [-0.002, 2.91, 7.114], [2.52, 7.278, 7.114], [-0.956, 13.029, 7.987], [4.088, 4.294, 7.987], [1.566, 8.661, 7.987], [-0.721, 10.128, 7.987], [4.322, 1.392, 7.987], [1.8, 5.76, 7.987], [1.673, 11.781, 7.987], [1.673, 3.046, 7.987], [-0.848, 7.413, 7.987], [2.522, 10.191, 8.915], [2.522, 1.456, 8.915], [-0.0, 5.824, 8.915], [0.001, 8.739, 9.511], [-0.002, 0.001, 9.516], [2.522, 4.365, 9.512], [0.966, 10.288, 10.41], [0.965, 1.551, 10.402], [3.482, 5.915, 10.408], [3.223, 8.794, 10.407], [3.216, 0.06, 10.406], [0.7, 4.428, 10.409], [-1.663, 11.49, 10.405], [3.383, 2.755, 10.409], [0.856, 7.126, 10.409], [-0.005, 11.65, 11.302], [0.003, 2.905, 11.301], [2.521, 7.285, 11.297], [2.518, 10.202, 11.786], [2.524, 1.452, 11.785], [-0.001, 5.818, 11.781], [1.572, 11.548, 12.623], [1.572, 2.804, 12.604], [-0.963, 7.155, 12.619], [-0.701, 13.058, 12.606], [-0.687, 4.32, 12.609], [1.833, 8.695, 12.604], [-0.879, 10.342, 12.605], [4.166, 1.596, 12.614], [1.632, 5.988, 12.622], [-0.002, 8.724, 13.182], [2.526, 13.105, 13.264], [2.522, 4.378, 13.187], [6.37, 1.305, 15.8], [6.364, 3.925, 15.812], [6.37, 6.549, 15.78], [6.372, 9.171, 15.804], [6.37, 11.784, 15.789], [8.892, 1.3, 15.794], [8.894, 3.912, 15.803], [3.848, 6.535, 15.783], [3.842, 9.162, 15.813], [3.85, 11.782, 15.793], [5.114, -0.007, 17.75], [5.111, 2.604, 17.765], [5.111, 5.238, 17.754], [5.112, 7.852, 17.746], [5.113, 10.472, 17.752], [7.635, -0.006, 17.746], [7.634, 2.621, 17.754], [7.633, 5.239, 17.746], [7.633, 7.853, 17.756], [7.633, 10.488, 17.763], [6.372, 1.305, 19.754], [6.372, 3.926, 19.754], [6.372, 6.546, 19.754], [6.372, 9.167, 19.754], [6.372, 11.787, 19.754], [8.894, 1.305, 19.754], [8.894, 3.926, 19.754], [3.85, 6.546, 19.754], [3.85, 9.167, 19.754], [3.85, 11.787, 19.754], [5.111, -0.005, 21.671], [5.111, 2.615, 21.671], [5.111, 5.236, 21.671], [5.111, 7.857, 21.671], [5.111, 10.477, 21.671], [7.633, -0.005, 21.671], [7.633, 2.615, 21.671], [7.633, 5.236, 21.671], [7.633, 7.857, 21.671], [7.633, 10.477, 21.671]]}, "structure_relaxed_by_DFT": {"cell_angstrom": [[5.043, 0.0, 0.0], [-2.522, 13.103, 0.0], [0.0, 0.0, 27.171]], "elements": ["Mg", "Mg", "Mg", "O", "O", "O", "O", "O", "O", "O", "O", "O", "Ti", "Ti", "Ti", "Ti", "Ti", "Ti", "O", "O", "O", "O", "O", "O", "O", "O", "O", "Mg", "Mg", "Mg", "Mg", "Mg", "Mg", "O", "O", "O", "O", "O", "O", "O", "O", "O", "Ti", "Ti", "Ti", "Ti", "Ti", "Ti", "O", "O", "O", "O", "O", "O", "O", "O", "O", "Mg", "Mg", "Mg", "Ir", "Ir", "Ir", "Ir", "Ir", "Ir", "Ir", "Ir", "Ir", "Ir", "Ir", "Ir", "Ir", "Ir", "Ir", "Ir", "Ir", "Ir", "Ir", "Ir", "Ir", "Ir", "Ir", "Ir", "Ir", "Ir", "Ir", "Ir", "Ir", "Ir", "Ir", "Ir", "Ir", "Ir", "Ir", "Ir", "Ir", "Ir", "Ir", "Ir"], "positions_angstrom": [[2.519, 10.188, 5.5], [2.519, 1.453, 5.5], [-0.003, 5.821, 5.5], [-1.552, 11.778, 5.79], [3.491, 3.042, 5.79], [0.969, 7.41, 5.79], [0.657, 10.236, 5.789], [0.657, 1.501, 5.789], [3.179, 5.868, 5.789], [0.888, 12.92, 5.789], [0.888, 4.185, 5.789], [-1.633, 8.552, 5.789], [-0.002, 8.733, 6.62], [2.52, 13.101, 6.62], [2.52, 4.366, 6.62], [-0.002, 11.646, 7.114], [-0.002, 2.91, 7.114], [2.52, 7.278, 7.114], [-0.956, 13.029, 7.987], [4.088, 4.294, 7.987], [1.566, 8.661, 7.987], [-0.721, 10.128, 7.987], [4.322, 1.392, 7.987], [1.8, 5.76, 7.987], [1.673, 11.781, 7.987], [1.673, 3.046, 7.987], [-0.848, 7.413, 7.987], [2.522, 10.191, 8.915], [2.522, 1.456, 8.915], [0.0, 5.824, 8.915], [-0.011, 8.737, 9.472], [-0.012, -0.002, 9.461], [2.507, 4.361, 9.473], [0.952, 10.276, 10.405], [0.935, 1.54, 10.39], [3.424, 5.896, 10.462], [3.219, 8.77, 10.435], [3.221, 0.065, 10.394], [0.696, 4.446, 10.445], [-1.694, 11.494, 10.386], [3.358, 2.763, 10.409], [0.8, 7.137, 10.455], [-0.032, 11.652, 11.268], [-0.012, 2.891, 11.291], [2.472, 7.3, 11.324], [2.489, 10.22, 11.77], [2.505, 1.447, 11.75], [-0.061, 5.8, 11.795], [1.526, 11.54, 12.634], [1.525, 2.777, 12.57], [-1.052, 7.093, 12.698], [-0.704, 13.043, 12.542], [-0.71, 4.293, 12.625], [1.815, 8.718, 12.61], [-0.906, 10.366, 12.561], [4.127, 1.615, 12.627], [1.537, 6.058, 12.723], [-0.054, 8.709, 13.035], [2.528, 13.108, 13.123], [2.46, 4.392, 13.028], [6.498, 1.313, 15.452], [6.497, 3.914, 15.493], [6.499, 6.53, 15.366], [6.504, 9.167, 15.446], [6.494, 11.783, 15.398], [9.016, 1.324, 15.404], [9.026, 3.942, 15.434], [3.976, 6.578, 15.38], [3.975, 9.186, 15.497], [3.977, 11.794, 15.441], [5.232, -0.0, 17.372], [5.234, 2.614, 17.41], [5.236, 5.253, 17.386], [5.241, 7.852, 17.378], [5.241, 10.482, 17.402], [7.76, 0.002, 17.385], [7.763, 2.623, 17.402], [7.762, 5.251, 17.374], [7.757, 7.852, 17.392], [7.755, 10.492, 17.405], [6.496, 1.311, 19.418], [6.496, 3.932, 19.418], [6.496, 6.552, 19.418], [6.496, 9.173, 19.418], [6.496, 11.794, 19.418], [9.018, 1.311, 19.418], [9.018, 3.932, 19.418], [3.975, 6.552, 19.418], [3.975, 9.173, 19.418], [3.975, 11.794, 19.418], [5.236, 0.001, 21.335], [5.236, 2.622, 21.335], [5.236, 5.242, 21.335], [5.236, 7.863, 21.335], [5.236, 10.483, 21.335], [7.757, 0.001, 21.335], [7.757, 2.622, 21.335], [7.757, 5.242, 21.335], [7.757, 7.863, 21.335], [7.757, 10.483, 21.335]]}, "notes_on_the_results": {"warnings": ["The ceramic's top, from which the height is taken, is at its highest Mg, and 0.22 Å above the bare face's. Of the atoms in its outer 1 Å, 3 of 3 Mg have risen by 0.13 to 0.22 Å and 1 of 9 O has risen by 0.11 Å. The rest have kept their heights within 0.1 Å."]}, "run_times": ["search of a film's placings with PET-MAD (100 atoms): 133 s on 16 vCPUs (Intel Xeon).", "r²SCAN+rVV10 relaxation of a slab, 5 runs (40 to 100 atoms): 55 to 311 s each on 16 vCPUs (AMD EPYC, Intel Xeon).", "r²SCAN+rVV10 levels of a slab (100 atoms): 52 s on 16 vCPUs (AMD EPYC)."]}